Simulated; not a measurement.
{"formula": "CeNi2Al3", "space_group": "P6/mmm", "property": "the elastic constants, and the bulk, shear and Young's moduli, in a hybrid", "method": {"name": "small strains in a hybrid, starting from the crystal as relaxed in B3LYP", "program": "dft", "run_in": "B3LYP", "as_run": ["There are no reliable elastic constants in B3LYP. The change in r²SCAN's energies between the two k-meshes doesn't fit a stress that is linear in the strain, so it can't correct for the coarse k-mesh."], "in_general": "The crystal is strained slightly along each independent direction, in the hybrid that relaxed it and its own magnetic order. Each cell's atoms are relaxed on a coarse k-mesh, and r²SCAN's change of stress on a fine one corrects for that, except in a magnetic or correlated insulator, or where a strain nearly closes r²SCAN's gap. The moduli are Hill's means at 0 K. The DFT code relaxes the crystal and each strained cell's atoms, and gives the stresses. Our own scripts combine them and fit the constants."}, "caution": "Some of these results are doubtful; see the notes after them.", "structure": {"cell": {"a": 5.407, "c": 4.034}, "sites": [["Ce", "1a", 0, 0, 0], ["Ni", "2c", "1/3", "2/3", 0], ["Al", "3g", 0.5, 0, 0.5]], "relaxed_in": "B3LYP", "starting_structure": "a calculated one from the Materials Project"}, "values": {"bulk_modulus_in_GPa": null, "shear_modulus_in_GPa": null, "Young's_modulus_in_GPa": null}, "notes_on_the_results": {"notes": ["There are no reliable elastic constants in B3LYP. The change in r²SCAN's energies between the two k-meshes doesn't fit a stress that is linear in the strain, so it can't correct for the coarse k-mesh.", "A linear fit to the stresses all the same gives, in GPa, C₁₁ = 161, C₁₂ = 59.2, C₁₃ = 71.3, C₃₃ = 175, C₄₄ = 61.5 (atoms relaxed under strains of about 2%, x along a and y in the plane of a and b, averaged over magnetic domains). Hill's mean of those gives a bulk modulus of 99.8 GPa and a shear modulus of 54.1 GPa. These numbers may be far off, and don't count as results."]}, "run_times": {"this_calculation": ["r²SCAN relaxation in a fixed cell for the elastic constants, 12 runs (6 atoms, 2,873 k-points, spin-polarised): from 92 s to 12 min (both of those: 3 steps) on 16 vCPUs, summing to 61 min.", "B3LYP relaxation in a fixed cell for the elastic constants, 7 runs (6 atoms, 150 k-points, spin-polarised): from 3.0 min to 33 min (both of those: 4 steps) on 16 vCPUs, summing to 98 min.", "r²SCAN single point for the elastic constants, 24 runs (6 atoms, spin-polarised): from 27 s to 1.8 min (both of those: 150 k-points) on 4 vCPUs (AMD EPYC), summing to 18 min.", "r²SCAN single point for the elastic constants, 12 runs (6 atoms, 2,873 k-points, spin-polarised): 1.7 to 4.5 min each on 16 vCPUs, summing to 31 min.", "B3LYP single point for the elastic constants, 6 runs (6 atoms, 175 k-points, spin-polarised): 2.8 to 16 min each on 16 vCPUs, summing to 44 min.", "Together these used 64 vCPU-hours."]}}